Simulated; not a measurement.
{"formula": "Li5AlO4", "space_group": "Pbca", "property": "point defect", "of": {"defect": "Li on Al's site"}, "method": {"name": "DD-RSH-CAM supercell at one k-point, with the atoms held where r²SCAN left them after a search in PBEsol, and corrected for its size", "program": "VASP 6.6.1, with our DFT code for the band gap and the permittivities, and pydefect 0.10.1 for the correction"}, "notes": ["Charges from +4 to −2 were calculated, in a supercell of 80 atoms whose images lie 8.9 Å apart. There, at one mean-value k-point, away from Γ, VASP relaxed 27 defect structures with PBEsol, and then, with r²SCAN, the best at each charge that the defect held. A relaxation stops, often at its first step in the second functional, once it is predicted to gain under 4 meV more in the first or 8 meV in the second, and that gain is counted. One that runs out of steps may have up to 50 meV left. The size correction (after Kumagai and Oba) uses a static permittivity of 6.5 to 7.0 by axis.", "Each charge's spin was chosen at a k-point that splits degenerate levels, and in PBEsol unless another came close there, so a higher one may be the true one. Only the nearest neighbours are listed, so longer bonds may be left out.", "In our tests on nine oxides of Zn, Cd or main-group metals, DD-RSH-CAM's gap was always wider than the measured one, by 0.7 eV on average. So this gap may be too wide, and levels may lie nearer one edge or both than is given.", "The remaining notes are on the crystal's structure and ground state.", "The gap in r²SCAN is typically 20 to 30% too narrow, by our tests."], "caution": "Some of these results are doubtful; see the notes after them.", "values": {"host_band_gap_eV": 9.12, "stable_charges": null, "transition_levels": [{"charges": "+1/0", "above_valence_band_eV": null, "below_conduction_band_eV": null}, {"charges": "0/-1", "above_valence_band_eV": null, "below_conduction_band_eV": null}, {"charges": "-1/-2", "above_valence_band_eV": 4.3, "below_conduction_band_eV": 4.82}]}, "structure": {"cell": {"a": 8.909, "b": 9.066, "c": 9.032}, "sites": [["Li", "8c", 0.0992, 0.1445, 0.1269], ["Li", "8c", 0.1026, 0.6589, 0.8816], ["Li", "8c", 0.1315, 0.621, 0.1466], ["Li", "8c", 0.1384, 0.1018, 0.3856], ["Li", "8c", 0.1669, 0.6196, 0.6058], ["Al", "8c", 0.1162, 0.123, 0.8559], ["O", "8c", 0.0005, 0.2425, 0.9632], ["O", "8c", 0.0061, 0.5104, 0.7474], ["O", "8c", 0.2321, 0.243, 0.7519], ["O", "8c", 0.2387, 0.038, 0.9855]], "relaxed_in": "r²SCAN", "starting_structure": "a calculated one from the Materials Project"}, "ground_state": {"method": "r²SCAN", "program": "our DFT code", "energy_above_hull_meV_per_atom": 0, "magnetic_order": "none"}, "notes_on_the_results": {"notes": ["VASP then ran DD-RSH-CAM on five of the defect's structures and on the perfect cell, with the atoms held. Those are the states that were stable in r²SCAN or might become so, and the hybrid hasn't tested any other charge. The valence-band top is the perfect cell's highest level, moved by r²SCAN's step from its k-point to the true top, and the gap of 9.1 eV is DD-RSH-CAM's by our DFT code. DD-RSH-CAM's share of exact exchange falls from 100% at short range to 37% at long range, which is the inverse of the crystal's electronic permittivity, and is half way between at 0.4 Å.", "The study in r²SCAN has these doubts. At a charge of +1, but for the move of the valence-band top to HSE06's, holes are bound hardly more deeply than in the perfect crystal, if at all, and may lie on the host. So that charge isn't counted. At a charge of 0 the second hole comes out 2.28 eV less deep than the first, but from plain r²SCAN, which tends to spread such carriers. So that charge may well lie lower, and its energy and levels aren't settled. By this method a hole also traps itself in the perfect crystal, by 0.85 eV, so no more than the rest of its depth binds it to the defect. Whether a charge more positive than 0 is stable isn't known, since that turns on an energy that this method can't give. The hybrid ran only on its structures, so a level beside a charge of +1 and 0 isn't settled here either.", "As the Fermi level rises through the gap, the defect's charge seems to go from +1 to 0, then −1, then −2. (+1/0) isn't settled, and came out 3.16 eV above the valence-band top and 5.96 eV below the conduction-band bottom. (0/−1) isn't settled, and came out 3.35 eV above the valence-band top and 5.77 eV below the conduction-band bottom. (−1/−2) lies 4.30 eV above the valence-band top and 4.82 eV below the conduction-band bottom.", "Counting from the valence-band top, the study from r²SCAN's energies, in HSE06's gap of 6.6 eV, has (+1/0) at 1.12 eV; (0/−1) unsettled at 1.14 eV; (−1/−2) at 3.42 eV. That puts (+1/0) 5.50 eV and (−1/−2) 3.21 eV below HSE06's conduction-band bottom. That study's energy at a charge of −1 isn't plain r²SCAN's, whose self-interaction tends to spread a carrier. The trapped hole's energy is taken from its orbital, as calculated in the same structure without that carrier. Not all of that study's levels are settled.", "At a charge of −2, it has 4 O at 1.90 to 1.97 Å and 1 Li at 2.31 Å, where Al had 4 O at 1.77 Å and 1 Li at 2.46 Å. At a charge of −1, with one unpaired electron and 75% of the atoms' spin on one O, it has 4 O at 1.85 to 2.05 Å, where Al had 4 O at 1.77 Å, and lies 0.3 Å off the site. At a charge of 0, with two unpaired electrons and 92% of the atoms' spin on three O, it has 4 O at 1.79 to 2.00 Å, where Al had 4 O at 1.77 Å, and lies 0.3 Å off the site. At a charge of +1, with one unpaired electron and 66% of the atoms' spin on one O, it has 4 O at 1.78 to 1.92 Å and 1 Li at 2.12 Å, where Al had 4 O at 1.77 Å, and lies 0.4 Å off the site, and one O atom has moved 1.4 Å off its site, and two O have formed a bond of 1.42 Å.", "At a charge of +1, DD-RSH-CAM leaves a force of 3.5 eV/Å, net of any in the perfect cell, on an atom, so that state might gain up to some tenths of an eV by relaxing. With self-interaction taken out, the study in r²SCAN traps a hole 3.42 eV from the valence-band top, at a charge of −1. Methods can differ by half an eV or more on such a carrier, even on one structure."], "on_the_method": {"known_error": "This sort of defect wasn't checked systematically, but donors' levels deeper than 0.1 eV were 0.4 eV from measured ones on average, and anion vacancies' 0.2 eV."}}, "run_times": {"this_property": ["Our DFT code, r²SCAN DFPT permittivity and Born charges with their ground state (80 atoms, 3×3×3 k-mesh, further k-points of its own for the field's response): 38 s on 16 vCPUs (AMD EPYC).", "Our DFT code, RPA@r²SCAN dielectric matrix at one q-point with its ground state (80 atoms, 1 k-point, 3,043 empty bands, 100 eV screening cutoff): 1.9 min on 16 vCPUs (AMD EPYC).", "Our DFT code, DD-RSH-CAM single point (80 atoms, 8 k-points): 1.7 min on 32 vCPUs (AMD EPYC).", "Our DFT code, r²SCAN single point (80 atoms, 3×3×3 k-mesh): 9 s on 16 vCPUs (AMD EPYC).", "Our DFT code, HSE06 single point (80 atoms, 8 k-points): 1.8 min on 32 vCPUs (AMD EPYC).", "Our DFT code, r²SCAN single point with band energies (80 atoms, 36 k-points, bands at 4 k-points): 13 s on 16 vCPUs (AMD EPYC).", "Our DFT code, r²SCAN DFPT Γ-point phonons, permittivity and Born charges with their ground state (80 atoms, 3×3×3 k-mesh, further k-points of its own for the field's response): 3.8 min on 16 vCPUs (AMD EPYC).", "pydefect, finite-size charge corrections, 41 runs: 2 to 6 s each on 4 vCPUs, summing to 1.8 min.", "Its runs, timed or not, include those on the perfect crystal, and the semilocal search for the defect's structures."]}}